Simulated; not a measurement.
{"formula": "Fe3Cr2Sb(PO4)6", "space_group": "P1", "property": "Bader charges", "method": {"name": "r²SCAN+U (U = 2.5 eV on Fe and 1 eV on Cr), with Bader's analysis of the density", "program": "our DFT code", "known_error": "In our tests on over 100 crystals, our DFT code's and VASP's mean charges of an element differed by 0.01 e in the median, and by about 0.3 e at most, in perchlorates, where our DFT code's match a calculation with all the electrons."}, "notes": ["Sites are numbered by element in the order of the structure's list, and are given only where an element's atoms differ by 0.05 e or more.", "A Bader charge is not an oxidation state: in a salt it's usually smaller, and in an alloy it also counts how the atoms share the space.", "Our own script averages the atoms' charges, and gives any maximum of the density on a bond between two like atoms of a non-metal or metalloid to those atoms.", "The values leave out spin–orbit coupling.", "The remaining notes are on the crystal's structure and ground state.", "In our tests on oxides, the gap in r²SCAN with a U missed measured ones by 0.5 eV on average, and was about as often too wide as too narrow.", "r²SCAN+U can choose the wrong magnetic order, or give one to a crystal that really has none.", "With a U, an order of the d orbitals can distort a crystal far more than it really does."], "caution": "The crystal's structure or ground state is in some doubt; see the notes after the results.", "structure": {"cell": {"a": 8.466, "b": 8.482, "c": 8.594, "alpha": 91.69, "beta": 118.26, "gamma": 119.34}, "sites": [["Fe", "1a", 0, 0, 0], ["Fe", "1a", 0.0039, 0.4998, 0.5036], ["Fe", "1a", 0.585, 0.2127, 0.7972], ["Cr", "1a", 0.2854, 0.8624, 0.1448], ["Cr", "1a", 0.2937, 0.3571, 0.649], ["Sb", "1a", 0.5815, 0.7134, 0.2933], ["P", "1a", 0.0885, 0.3968, 0.8988], ["P", "1a", 0.0885, 0.9092, 0.6869], ["P", "1a", 0.5017, 0.3098, 0.4028], ["P", "1a", 0.5043, 0.8045, 0.616], ["P", "1a", 0.7826, 0.1067, 0.1861], ["P", "1a", 0.806, 0.6055, 0.1088], ["O", "1a", 0.1061, 0.7498, 0.6369], ["O", "1a", 0.107, 0.9185, 0.8724], ["O", "1a", 0.1185, 0.2468, 0.9691], ["O", "1a", 0.1284, 0.4163, 0.7414], ["O", "1a", 0.2628, 0.1075, 0.704], ["O", "1a", 0.2721, 0.6, 0.0686], ["O", "1a", 0.3216, 0.6059, 0.5902], ["O", "1a", 0.3267, 0.1188, 0.236], ["O", "1a", 0.4616, 0.3024, 0.5598], ["O", "1a", 0.4723, 0.7872, 0.4176], ["O", "1a", 0.4776, 0.4704, 0.3349], ["O", "1a", 0.483, 0.9663, 0.6505], ["O", "1a", 0.6009, 0.9387, 0.2105], ["O", "1a", 0.6287, 0.4475, 0.9179], ["O", "1a", 0.6505, 0.1552, 0.0307], ["O", "1a", 0.6784, 0.6722, 0.1436], ["O", "1a", 0.7193, 0.84, 0.763], ["O", "1a", 0.7237, 0.3559, 0.4707], ["O", "1a", 0.8689, 0.8743, 0.5258], ["O", "1a", 0.8763, 0.367, 0.8453], ["O", "1a", 0.8914, 0.0333, 0.1409], ["O", "1a", 0.9153, 0.5463, 0.2662], ["O", "1a", 0.9546, 0.2638, 0.3782], ["O", "1a", 0.985, 0.7729, 0.0955]], "relaxed_in": "r²SCAN+U (U = 2.5 eV on Fe and 1 eV on Cr)", "starting_structure": "a calculated one from the Materials Project"}, "values": {"mean_charges_e": {"Fe": 2.06, "Cr": 1.61, "Sb": 3.24, "P": 3.9, "O": -1.5}, "charges_of_unlike_sites_e": {"O1": -1.51, "O2": -1.52, "O3": -1.51, "O4": -1.52, "O5": -1.51, "O6": -1.47, "O7": -1.51, "O8": -1.52, "O9": -1.52, "O10": -1.48, "O11": -1.48, "O12": -1.5, "O13": -1.46, "O14": -1.52, "O15": -1.51, "O16": -1.47, "O17": -1.51, "O18": -1.51, "O19": -1.48, "O20": -1.51, "O21": -1.51, "O22": -1.52, "O23": -1.52, "O24": -1.51}, "mean_basin_volumes_Å3": {"Fe": 7.5, "Cr": 11.9, "Sb": 8.7, "P": 2.8, "O": 15.3}}, "ground_state": {"method": "r²SCAN+U", "program": "our DFT code", "energy_above_hull_meV_per_atom": 91, "magnetic_order": "ferrimagnetic"}, "notes_on_the_results": {"notes": ["The remaining notes are on the crystal's structure and ground state.", "The crystal's relaxation began in space group R3 with 36 atoms in the primitive cell, and didn't keep that symmetry."]}, "run_times": {"this_property": ["Our DFT code, r²SCAN+U single point with Bader charges (36 atoms, 120 k-points, spin-polarised): 2.9 min on 16 vCPUs (AMD EPYC)."]}}